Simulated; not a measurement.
{"formula": "K2PO2N", "space_group": "Cmcm", "property": "relaxed structure and formation energy", "method": {"name": "r²SCAN", "program": "dft", "known_error": "On oxides and halides in our tests, it missed measured formation enthalpies by 0.07 eV per atom and volumes by 1% on average. Its competing phases and elements may have used any of our builds. Put on one zero, their energies agreed within 0.13 meV per atom in nine of ten, but about one magnetic run in fifty ended in another state."}, "notes": ["A learned potential took the relaxation's first steps, and DFT finished it. No distortion of lower symmetry was looked for, except any that an order of spins or orbitals brings, so the crystal may be unstable against one.", "The hull is built from a list of measured and predicted phases of these elements, in the same method. Most of those were relaxed by a learned potential and then loosely by DFT, which in a few left the potential's cell as it was.", "The formation energy is relative to bcc K, black P (measured enthalpies usually start from red P or else from white P, which lies higher), O₂ molecules and N₂ molecules.", "Our list of phases has no other structure of this formula, so none was compared.", "The gap in r²SCAN is typically 20 to 30% too narrow, by our tests."], "values": {"formation_energy_eV_per_atom": -1.813, "energy_above_hull_meV_per_atom": 19, "cohesive_energy_eV_per_atom": 4.41, "band_gap_eV": 3.64, "gap_is_direct": true, "least_direct_gap_eV": 3.64, "density_g_per_cm3": 2.7, "volume_Å3_per_atom": 15.93, "magnetic_order": "none", "dimensions_of_bonding": 3, "is_polar": false, "nearest_neighbours_Å": {"P–O": 1.55, "P–N": 1.61, "K–O": 2.67}, "neighbours": {"K": "4 O (1 at 2.67, 1 at 2.70 and 2 at 2.71 Å) and 2 N at 2.90 Å", "P": "2 O at 1.55 Å and 2 N at 1.61 Å", "O": "1 P at 1.55 Å and 4 K (1 at 2.67, 1 at 2.70 and 2 at 2.71 Å)", "N": "2 P at 1.61 Å (180° apart) and 4 K at 2.90 Å"}, "shortest_distances_of_other_pairs_Å": {"K–K": 3.4}, "lowest_mixture_of_other_formulas": [{"formula": "K3PO4", "space_group": "Pnma", "share_of_atoms": 0.667, "formation_energy_eV_per_atom": -2.393, "structure_is_from": "the Materials Project"}, {"formula": "KPN2", "space_group": "I-42d", "share_of_atoms": 0.333, "formation_energy_eV_per_atom": -0.708, "structure_is_by_analogy": true}], "energy_above_that_mixture_meV_per_atom": 19}, "structure": {"cell": {"a": 11.223, "b": 6.374, "c": 5.343}, "sites": [["K", "8g", 0.1515, 0.303, 0.25], ["P", "4c", 0, 0.8582, 0.25], ["O", "8g", 0.1129, 0.7168, 0.25], ["N", "4a", 0, 0, 0]], "relaxed_in": "r²SCAN", "before_relaxation": {"source": "a calculated one from the Alexandria database", "space_group": "Cmcm", "cell": {"a": 11.378, "b": 6.465, "c": 5.387}, "sites": [["K", "8g", 0.1513, 0.304, 0.25], ["P", "4c", 0, 0.8599, 0.25], ["O", "8g", 0.1125, 0.7191, 0.25], ["N", "4a", 0, 0, 0]]}}, "notes_on_the_results": {"notes": ["Through its 2 O and 2 N, P shares corners with 2 P (P–N–P 180°). That count leaves out K.", "No moments survive from a start with parallel spins.", "The band gap is direct, at Γ."]}, "run_times": {"relaxation_and_ground_state": ["The learned potential PET-MAD, first guess at the structure, which DFT may not use (12 atoms): 17 s on 4 vCPUs (AMD EPYC).", "r²SCAN single point, 2 runs (12 atoms): 13 s (48 k-points, spin-polarised) and 14 s (192 k-points) on 4 vCPUs (Intel Xeon).", "r²SCAN relaxation (12 atoms, 48 k-points, 6 steps): 10 s on 4 vCPUs (AMD EPYC).", "r²SCAN single point with band energies, 2 runs (12 atoms, 48 k-points): 9 s (bands at 9 k-points) and 13 s (bands at 58 k-points) on 4 vCPUs (Intel Xeon).", "Together these used 5.1 vCPU-minutes."]}}